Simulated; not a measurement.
{"formula": "Ba5Ir2", "space_group": "C2/c", "property": "plasma frequency and Fermi velocity", "method": {"name": "r²SCAN", "program": "The DFT code and BoltzTraP2 26.3.1", "known_error": "In our tests on 28 metals, its plasma frequencies missed the measured ones by 13% in the median and were mostly too high, most of all in the magnets Fe and FeSn, at 1.7 and 2.6 times the measured."}, "notes": ["BoltzTraP2 interpolated the bands from 321 irreducible k-points. The sums over the Fermi surface are at 300 K, without spin–orbit coupling. The plasma frequency is Drude's, unscreened. All electrons are taken to have one mean free path λ, which isn't calculated. Correlations that make electrons heavier are left out."], "structure": {"cell": {"a": 17.604, "b": 7.409, "c": 8.203, "beta": 94.04}, "sites": [["Ba", "4e", 0, 0.0479, 0.25], ["Ba", "8f", 0.0888, 0.4035, 0.9087], ["Ba", "8f", 0.2128, 0.0725, 0.3352], ["Ir", "8f", 0.1088, 0.2255, 0.5768]], "relaxed_in": "r²SCAN", "starting_structure": "a calculated one, made by putting other elements into a structure from the Materials Project or the Crystallography Open Database and relaxing it with the learned potential PET-OMat"}, "values": {"plasma_frequency_eV": 1.73, "rms_fermi_velocity_1e5_m_per_s": 2.72, "resistivity_times_mean_free_path_1e-16_ohm_m2": 46.9, "lowest_plasma_frequency_eV": 1.59, "highest_plasma_frequency_eV": 1.95, "resistivity_times_mean_free_path_along_best_axis_1e-16_ohm_m2": 37.1, "resistivity_times_mean_free_path_along_worst_axis_1e-16_ohm_m2": 57.2}, "ground_state": {"method": "r²SCAN", "program": "dft", "energy_above_hull_meV_per_atom": 70, "magnetic_order": "none"}, "notes_on_the_results": {"notes": ["The plasma frequency is 1.95 eV along b, 1.64 at 5° from the normal to the bc plane and 1.59 at 5° from c, with a root mean square of 1.73. On their own k-mesh, these sums have 0.59 states per eV and atom at the Fermi level.", "The resistivity times λ is 37.1 × 10⁻¹⁶ Ω m² along b, 51.2 at 13° from the normal to the bc plane and 57.2 at 13° from c, with a harmonic mean of 46.9."]}, "run_times": {"this_property": ["r²SCAN single point with band energies, 5 runs (14 atoms, 100 k-points): from 16 s (bands at 50 k-points) to 57 s (bands at 320 k-points) on 16 vCPUs, summing to 3.1 min.", "BoltzTraP2, band interpolation and Boltzmann transport, 3 runs (14 atoms): from 2 s (7 bands, 50 irreducible k-points) to 2 s (6 bands, 321 irreducible k-points) on 4 vCPUs (AMD EPYC), summing to 6 s.", "Together these used 51 vCPU-minutes."]}}